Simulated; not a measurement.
{"material": "amorphous SiO₂/largely crystalline HfO₂ with an oxide layer of 75% Sn and 25% Na", "family": "dipole layers between amorphous silica and largely crystalline hafnia", "design": {"dopant": "Na", "codopant": "Sn", "share": 75}, "added_cations_1e14_per_cm2": {"Na": 1.81, "Sn": 5.44}, "method": "Learned potentials made this structure. NEP89 quenched the two films, and PET-MAD relaxed them, and then, with every mass set to 25 u, melted the middle of the stack at 5000 K, held it at 3200 K for 4.5 ps, cooled it to 1400 K in 9 ps and then to 100 K, and relaxed it. r²SCAN at 500 eV (PAW, Γ point, dipole correction) then relaxed it for up to 12 steps, towards 0.12 eV/Å. Atoms tagged 0 stayed where the potentials put them, and those tagged 2 moved as one body. The undoped stacks' and crystalline oxides' values were calculated beforehand in the DFT code, with the same PAW files. A threshold shift is the vacuum step of a blank, which is the same stack with a layer of HfO₂, less this stack's.", "check_against_measurements": "This method missed its check: for six elements, differences between mean shifts were 0.32 V off, where 0.25 was allowed and predicting no change gives 0.44. That supports a large change's direction, and not its size. The other quantities are unchecked. No measured shift was compared for Na. No measured shift was compared for Sn.", "limits": "There is no silicon channel, gate metal or fixed charge, and the layer was put at the interface by hand. The potentials have no explicit long-range electrostatics. PET-MAD's energies favour large dipoles more than r²SCAN's do, so it probably exaggerates differences between layers. The slab's free faces can set its gap. The melt's height is fixed by an assumed volume for each oxide, which the added thickness mostly repeats.", "note": "This is one small glass. Its step scatters from glass to glass by 0.6 to 1.2 V, depending on the layer, so only the mean of many is a prediction. A state's shares are as the DFT code divides it among the atoms, and another division would give other shares.", "zero_of_the_shifts": "The blank only adds HfO₂ to HfO₂, which should shift nothing, yet its vacuum step lies 0.26 ± 0.05 V from that of the stack with no layer, for an unknown cause. So the zero of these shifts is unsure by about that much, and those from the blank were mostly more negative than the measured ones.", "threshold_shift_of_all_cells_V": {"mean": -0.454, "standard_error": 0.077, "cells": 123, "mean_from_the_stack_with_no_layer": -0.196}, "r2SCAN": {"vacuum_step_hafnia_less_silica_eV": 0.013, "slab_gap_eV": 2.148, "highest_filled_state_shares": {"Si": 0.0, "O": 0.95, "Hf": 0.05, "Sn": 0.0, "Na": 0.0}, "lowest_empty_state_shares": {"Si": 0.04, "O": 0.57, "Hf": 0.03, "Sn": 0.35, "Na": 0.01}, "threshold_shift_V": -2.035, "largest_force_left_eV_per_angstrom": 0.052, "dopants": {"Na": {"effective_coordination_number": 3.9, "oxygen_bond_angstrom": 2.318, "share_of_its_oxygens_on_Si": 0.67, "share_of_its_oxygens_on_Hf": 0.44}, "Sn": {"effective_coordination_number": 5.03, "oxygen_bond_angstrom": 2.05, "share_of_its_oxygens_on_Si": 0.39, "share_of_its_oxygens_on_Hf": 0.52}}, "Si_O_Si_bridges": 43, "oxygens_on_one_Si": 10, "O_O_bonds": 0}, "structure_from_the_learned_potentials": {"cell_angstrom": [10.5, 10.5, 29.0], "elements": "Si O Si O Si O Si Si O O O Si O Si O O O Si O O O O Si O Si O O O O Si O O O O O O Si Si Si Si Si O O O O O Si O O O O O O O O O Si O O O Si Si O O O Si O Si O O Si Si O O Hf Hf O O Hf O Hf O O O O Hf Hf O Hf O Hf O O Hf O O O O O Hf O Hf O O O O Hf O O O O Hf O O Hf O O Hf Hf O O Hf O Hf Hf O Hf O O O Hf O O O Hf O O O O O O Hf Hf O O O Sn O Na Sn O O O O O O Sn Sn O Na O O Sn Sn O", "tags": "010100001111110111111101100110010010111010000111100000100001010011010010121221122121122112221112211121211111221211112211122212121221221222121222111111111111111111111", "positions_angstrom": [[3.743, 9.258, 7.366], [6.186, 2.629, 10.963], [0.996, 9.025, 6.524], [3.957, 1.169, 10.79], [5.669, 6.847, 7.532], [3.729, 0.395, 7.58], [1.188, 6.043, 6.205], [9.689, 3.949, 5.974], [8.185, 8.988, 12.646], [4.128, 8.25, 15.465], [8.209, 4.212, 12.293], [8.733, 1.254, 9.445], [1.313, 7.354, 10.274], [3.396, 4.79, 12.153], [6.398, 7.084, 8.957], [10.347, 4.681, 13.892], [4.135, 6.231, 12.159], [9.187, 5.324, 13.001], [0.362, 4.788, 10.016], [10.315, 10.357, 12.983], [8.055, 1.46, 15.242], [3.349, 3.891, 13.546], [3.985, 4.706, 6.326], [1.127, 0.205, 15.275], [1.291, 10.202, 13.734], [5.349, 4.508, 5.401], [6.988, 3.467, 7.234], [8.738, 2.655, 10.265], [3.983, 9.2, 11.913], [10.188, 5.199, 8.639], [9.614, 4.097, 7.601], [2.322, 0.618, 12.816], [8.946, 6.193, 8.924], [3.477, 3.138, 6.565], [1.844, 5.228, 11.964], [4.702, 2.614, 8.647], [6.964, 1.238, 14.043], [7.338, 7.623, 12.709], [4.686, 2.554, 10.312], [4.295, 1.884, 7.262], [7.55, 3.519, 10.958], [2.595, 9.152, 6.217], [4.532, 5.652, 7.577], [8.241, 4.316, 5.268], [0.747, 9.041, 8.135], [3.894, 3.858, 10.908], [0.789, 5.99, 11.041], [7.4, 7.076, 11.172], [9.949, 6.279, 11.895], [8.18, 1.117, 6.23], [0.695, 7.567, 5.858], [9.844, 1.242, 8.24], [0.072, 10.287, 6.036], [0.232, 5.026, 5.388], [1.881, 9.961, 10.469], [2.716, 5.594, 5.801], [6.854, 4.629, 6.083], [5.634, 1.477, 6.45], [7.288, 1.22, 8.641], [6.026, 2.554, 13.83], [9.772, 1.103, 6.588], [8.894, 10.378, 12.2], [5.046, 8.304, 7.029], [3.22, 8.6, 8.759], [7.108, 4.759, 10.004], [7.563, 6.276, 9.781], [6.85, 6.189, 6.593], [1.708, 8.723, 9.44], [0.929, 5.877, 7.816], [10.278, 2.436, 5.79], [3.069, 10.492, 11.506], [7.044, 1.832, 7.145], [5.894, 7.64, 13.379], [3.067, 3.165, 21.719], [5.466, 1.426, 18.239], [1.818, 6.657, 23.305], [5.922, 4.912, 23.729], [4.299, 4.982, 20.063], [3.11, 10.004, 19.518], [0.672, 4.908, 23.732], [1.819, 3.159, 23.305], [1.516, 2.875, 18.37], [8.317, 3.159, 21.72], [6.878, 0.003, 17.566], [4.367, 10.148, 17.938], [9.73, 8.407, 22.201], [7.069, 3.16, 23.306], [5.292, 4.903, 15.902], [3.0, 3.362, 19.617], [0.674, 8.408, 23.726], [4.481, 8.411, 22.201], [5.596, 10.161, 21.916], [1.817, 5.134, 19.607], [5.658, 4.838, 18.335], [1.458, 5.275, 16.66], [0.674, 1.41, 23.728], [8.316, 6.663, 21.719], [9.354, 1.398, 20.093], [6.922, 3.071, 17.735], [5.603, 9.669, 16.187], [3.115, 4.913, 23.677], [8.166, 6.675, 19.512], [0.344, 6.656, 21.916], [4.212, 6.315, 17.928], [4.272, 8.39, 20.08], [1.726, 8.514, 20.028], [8.071, 10.124, 19.428], [9.536, 8.44, 20.116], [0.346, 3.16, 21.915], [3.065, 10.159, 21.718], [2.688, 2.813, 15.704], [9.731, 4.908, 22.202], [2.056, 7.681, 17.816], [9.559, 4.854, 20.08], [0.288, 4.83, 18.379], [2.664, 6.181, 14.542], [8.366, 1.413, 23.677], [1.817, 10.158, 23.302], [0.314, 8.608, 18.566], [9.436, 9.874, 17.942], [8.164, 6.502, 13.658], [9.731, 1.41, 22.202], [5.923, 1.41, 23.731], [7.067, 6.66, 23.304], [8.168, 3.016, 19.659], [3.116, 8.41, 23.676], [3.041, 6.855, 19.614], [3.115, 1.412, 23.67], [6.99, 4.855, 19.834], [8.363, 4.911, 23.674], [4.481, 4.911, 22.202], [9.411, 3.375, 18.064], [8.366, 8.41, 23.677], [8.315, 10.161, 21.72], [8.549, 3.054, 16.282], [5.595, 3.16, 21.917], [3.066, 6.66, 21.719], [5.924, 8.413, 23.728], [1.867, 8.683, 13.668], [0.342, 10.159, 21.916], [6.959, 8.171, 15.927], [4.483, 1.41, 22.2], [7.069, 10.16, 23.306], [5.595, 6.662, 21.914], [8.111, 4.687, 15.404], [7.159, 6.059, 17.68], [1.508, 4.307, 14.885], [6.173, 10.384, 14.411], [8.754, 9.81, 15.836], [6.933, 6.238, 15.678], [1.589, 0.032, 18.179], [9.902, 6.718, 18.216], [0.11, 2.845, 15.856], [6.824, 1.383, 19.758], [7.136, 8.339, 19.465], [8.989, 0.074, 10.56], [1.395, 1.535, 16.795], [4.626, 3.087, 15.119], [3.933, 1.41, 19.935], [4.85, 7.668, 10.529], [5.016, 1.439, 16.205], [7.896, 1.056, 12.703], [3.742, 7.82, 13.449], [3.01, 6.752, 16.387], [4.363, 3.236, 18.152]]}, "structure_after_r2SCAN": {"cell_angstrom": [10.5, 10.5, 29.0], "elements": "Si O Si O Si O Si Si O O O Si O Si O O O Si O O O O Si O Si O O O O Si O O O O O O Si Si Si Si Si O O O O O Si O O O O O O O O O Si O O O Si Si O O O Si O Si O O Si Si O O Hf Hf O O Hf O Hf O O O O Hf Hf O Hf O Hf O O Hf O O O O O Hf O Hf O O O O Hf O O O O Hf O O Hf O O Hf Hf O O Hf O Hf Hf O Hf O O O Hf O O O Hf O O O O O O Hf Hf O O O Sn O Na Sn O O O O O O Sn Sn O Na O O Sn Sn O", "tags": "010100001111110111111101100110010010111010000111100000100001010011010010121221122121122112221112211121211111221211112211122212121221221222121222111111111111111111111", "positions_angstrom": [[3.743, 9.258, 7.366], [6.206, 2.66, 10.928], [0.996, 9.025, 6.524], [3.952, 1.241, 10.75], [5.669, 6.847, 7.532], [3.729, 0.395, 7.58], [1.188, 6.043, 6.205], [9.689, 3.949, 5.974], [8.145, 9.134, 12.592], [4.168, 8.44, 15.312], [8.241, 4.279, 12.278], [8.732, 1.303, 9.434], [1.306, 7.391, 10.248], [3.442, 4.911, 12.046], [6.398, 7.084, 8.957], [10.411, 4.833, 13.835], [4.134, 6.368, 11.982], [9.198, 5.416, 12.982], [0.379, 4.795, 10.005], [10.311, 10.445, 12.953], [8.076, 1.632, 15.108], [3.423, 4.03, 13.444], [3.985, 4.706, 6.326], [1.182, 0.296, 15.2], [1.305, 10.293, 13.665], [5.349, 4.508, 5.401], [6.988, 3.467, 7.234], [8.742, 2.724, 10.216], [4.019, 9.315, 11.858], [10.188, 5.199, 8.639], [9.614, 4.097, 7.601], [2.313, 0.728, 12.747], [8.946, 6.193, 8.924], [3.477, 3.138, 6.565], [1.87, 5.287, 11.912], [4.702, 2.614, 8.647], [6.979, 1.411, 13.919], [7.364, 7.742, 12.644], [4.703, 2.609, 10.298], [4.295, 1.884, 7.262], [7.562, 3.562, 10.965], [2.595, 9.152, 6.217], [4.532, 5.652, 7.577], [8.241, 4.316, 5.268], [0.747, 9.041, 8.135], [3.932, 3.944, 10.83], [0.792, 6.025, 11.007], [7.452, 7.195, 11.116], [9.946, 6.333, 11.824], [8.18, 1.117, 6.23], [0.695, 7.567, 5.858], [9.844, 1.242, 8.24], [0.072, 10.287, 6.036], [0.232, 5.026, 5.388], [1.887, 10.015, 10.431], [2.716, 5.594, 5.801], [6.854, 4.629, 6.083], [5.634, 1.477, 6.45], [7.288, 1.22, 8.641], [6.061, 2.733, 13.68], [9.772, 1.103, 6.588], [8.906, 10.492, 12.16], [5.046, 8.304, 7.029], [3.22, 8.6, 8.759], [7.09, 4.812, 10.036], [7.574, 6.31, 9.785], [6.85, 6.189, 6.593], [1.712, 8.751, 9.439], [0.929, 5.877, 7.816], [10.278, 2.436, 5.79], [3.066, 10.577, 11.463], [7.044, 1.832, 7.145], [5.916, 7.657, 13.305], [3.193, 3.41, 21.511], [5.569, 1.631, 18.076], [1.944, 6.902, 23.097], [6.048, 5.157, 23.521], [4.42, 5.204, 19.856], [3.218, 10.228, 19.353], [0.798, 5.153, 23.524], [1.945, 3.405, 23.097], [1.601, 3.074, 18.2], [8.443, 3.404, 21.511], [6.957, 0.183, 17.396], [4.441, 10.37, 17.746], [9.856, 8.652, 21.993], [7.195, 3.405, 23.098], [5.328, 5.108, 15.724], [3.108, 3.588, 19.417], [0.8, 8.653, 23.517], [4.607, 8.657, 21.993], [5.722, 10.406, 21.708], [1.945, 5.357, 19.403], [5.761, 5.05, 18.161], [1.564, 5.436, 16.472], [0.8, 1.655, 23.52], [8.442, 6.908, 21.51], [9.49, 1.653, 19.864], [7.019, 3.275, 17.538], [5.655, 9.86, 16.039], [3.241, 5.158, 23.469], [8.275, 6.908, 19.312], [0.47, 6.901, 21.708], [4.329, 6.538, 17.737], [4.385, 8.623, 19.862], [1.838, 8.731, 19.823], [8.191, 10.344, 19.226], [9.653, 8.687, 19.898], [0.473, 3.405, 21.707], [3.191, 10.404, 21.509], [2.759, 2.926, 15.567], [9.857, 5.153, 21.994], [2.139, 7.863, 17.612], [9.68, 5.097, 19.882], [0.387, 5.075, 18.218], [2.753, 6.334, 14.379], [8.492, 1.658, 23.469], [1.944, 10.403, 23.094], [0.427, 8.84, 18.357], [9.556, 10.129, 17.73], [8.237, 6.671, 13.579], [9.858, 1.655, 21.993], [6.049, 1.655, 23.522], [7.193, 6.906, 23.096], [8.292, 3.239, 19.461], [3.242, 8.655, 23.468], [3.15, 7.087, 19.423], [3.241, 1.657, 23.462], [7.11, 5.083, 19.637], [8.489, 5.156, 23.466], [4.607, 5.156, 21.994], [9.497, 3.662, 17.836], [8.492, 8.656, 23.469], [8.441, 10.406, 21.512], [8.606, 3.248, 16.094], [5.721, 3.405, 21.709], [3.192, 6.905, 21.51], [6.05, 8.658, 23.52], [1.876, 8.781, 13.532], [0.468, 10.404, 21.707], [7.018, 8.369, 15.745], [4.609, 1.655, 21.992], [7.195, 10.405, 23.098], [5.721, 6.907, 21.706], [8.094, 4.83, 15.153], [7.257, 6.266, 17.466], [1.592, 4.409, 14.754], [6.182, 10.55, 14.232], [8.79, 9.982, 15.672], [6.966, 6.435, 15.492], [1.685, 0.229, 18.032], [9.995, 6.942, 17.999], [0.176, 2.953, 15.653], [6.946, 1.612, 19.568], [7.25, 8.562, 19.27], [9.018, 0.126, 10.522], [1.43, 1.698, 16.666], [4.697, 3.269, 15.007], [4.057, 1.645, 19.73], [4.928, 7.847, 10.476], [5.132, 1.626, 16.04], [7.939, 1.215, 12.593], [3.759, 7.917, 13.341], [3.1, 6.907, 16.221], [4.464, 3.455, 17.942]]}, "run_times": ["melt and quench of 2 cells with the learned potential PET-MAD, 64 runs (165 atoms): 2,116 to 9,102 s each on 4 vCPUs (AMD EPYC, Intel Xeon).", "r²SCAN relaxation, 128 runs (165 atoms): 138 to 1,027 s each on 16 vCPUs (AMD EPYC, Intel Xeon).", "HSE06 single point, 4 runs (165 atoms): 750 to 912 s each on 16 vCPUs (Intel Xeon)."]}